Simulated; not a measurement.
{"formula": "Ba2NbWO6", "space_group": "Fm-3m", "property": "vacancy", "of": {"defect": "Ba vacancy", "charge": 0}, "method": {"name": "r²SCAN+U (U = 3 eV on W) supercell, relaxed in a fixed cell", "program": "dft", "known_error": ""}, "notes": ["It is in an antiferromagnetic supercell of 80 atoms that repeats every 11.6 Å.", "In the compound the chemical potential of Ba is at most its element's, and wherever it is lower, the vacancy costs less by as much.", "Only the neutral defect was calculated, though in a crystal with a gap a charged one may cost less.", "The values leave out spin–orbit coupling.", "The remaining notes are on the crystal's structure and ground state.", "The gap in r²SCAN+U may be too narrow, but a U on Mo or W can also open a gap in a crystal that is really a metal.", "The magnetic orders were compared without spin–orbit coupling, which is strong on W, and can change which is lowest.", "r²SCAN+U can choose the wrong magnetic order, or give one to a crystal that really has none."], "caution": "The crystal's structure or ground state is in some doubt; see the notes after the results.", "structure": {"cell": {"a": 8.22}, "sites": [["Ba", "8c", 0.25, 0.25, 0.25], ["Nb", "4a", 0, 0, 0], ["W", "4b", 0.5, 0.5, 0.5], ["O", "24e", 0.2435, 0, 0]], "relaxed_in": "r²SCAN+U (U = 3 eV on W)", "starting_structure": "a calculated one from the Alexandria database"}, "values": {"formation_energy_with_its_atom_put_in_its_element_eV": 4.35, "element_as": "bcc Ba (space group Im-3m)", "change_of_net_moment_muB": 0.0}, "ground_state": {"method": "r²SCAN+U", "program": "dft", "energy_above_hull_meV_per_atom": 30, "magnetic_order": "antiferromagnetic"}, "notes_on_the_results": {"notes": ["Relaxing moves the nearest atoms: 12 O by 0.05 Å outwards on average.", "The crystal's gap in r²SCAN+U is 0.79 eV, and the vacancy leaves no level deep in it, and no free electrons or holes.", "If Ba's charge in the crystal is +2, as was assumed, its vacancy leaves two holes. A U can hold them on single atoms, so relaxations were started with them on chosen atoms, and with none chosen. In the lowest, they go mainly to 2 W at 3.6 Å from the empty site. The moment within those atoms' spheres is 0.9 μB, against 1.3 in the crystal. Of the three starts, one ended in that state. The start on 1 W at 3.6 Å and 1 W at 6.8 Å ended with them partly on 3 W at 3.6 Å, 0.19 eV higher. The start with none chosen ended with them partly on 3 W at 3.6 Å, 0.19 eV higher. No start put a lone hole on a single anion. Other placements may be lower.", "A learned potential (PET-OMat) gave DFT its first guess, and found no other low minimum by pushing the atoms around this vacancy. Two further starting structures for DFT had a new bond between two of the vacancy's anions. One of those gave the lowest form, though those anions moved apart again. Also relaxed: the same site from its first guess, 0.19 eV higher (its largest move is Ba's 0.09 Å).", "The remaining notes are on the crystal's structure and ground state.", "The lowest calculated mixture of competing phases rests on the fitted energy of W, with which that metal's compounds are usually off by 0.1 eV for each of its atoms, and seldom by over 0.3. Alloys and other metal-rich compounds of W are left out in r²SCAN+U, and one of them might lower the mixture."]}, "run_times": {"this_property": ["The learned potential PET-OMat, relaxations of a supercell with a vacancy (79 atoms, 1 defect position): 64 s on 16 vCPUs (AMD EPYC).", "r²SCAN+U relaxation in a fixed cell, 10 runs (2×2×2 k-mesh, spin-polarised): from 74 s (79 atoms, 6 steps) to 8.8 min (79 atoms, 11 steps) on 16 vCPUs, summing to 35 min.", "r²SCAN+U single point (20 atoms, 32 k-points, spin-polarised): 13 s on 4 vCPUs (Intel Xeon).", "r²SCAN+U single point, 2 runs (spin-polarised): 14 s (20 atoms, 300 k-points) and 6.2 min (79 atoms, 75 k-points) on 16 vCPUs (AMD EPYC).", "Together these used 11 vCPU-hours.", "Its runs, timed or not, include those on the perfect crystal, but not any shared ones behind its element's energy."]}}